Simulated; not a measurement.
{"formula": "Pu3PbH", "space_group": "Pm-3m", "property": "orbital make-up of the electronic states", "method": {"name": "r²SCAN, with Löwdin's projections of the states", "program": "our DFT code", "known_error": "In our tests on 61 crystals, our DFT code and VASP agreed within 0.05 eV on a centre and 1 point on a share nine times in ten, but another choice of orbitals often changes a share by 10 to 60% of itself, and typically moves a centre by 0.1 eV, or by 0.3 for an early metal's d and 0.7 for a metal's p."}, "notes": ["Our DFT code projects the states on free atoms' orbitals, made orthogonal by Löwdin's method, and our own script averages over energy, so counts and shares are approximate.", "A shell's centre is the mean energy of the middle 80% of its filled states, over all its element's atoms, and its marks are the means around their 10% and 90% points. Its count includes its share of the bonds, so a formally empty shell has one too.", "Energies are from the Fermi level, and states are counted down to −12 eV, or −17 for Pu 6d, Pb 6s and Pb 6p. A shell may have gaps between its marks, so its centre is a mean and needn't be a level. Weight in a distant band can pull a mark far out, and the centre too.", "In reality the 5f states of Pu are much changed by spin–orbit coupling and by correlation, which are left out, so their figures are only a rough guide.", "Densities of states are of both spins, and are converged to about 5%, except beside narrow peaks and in dips. Those at the Fermi level are averaged over about 0.1 eV, so beside a steep edge they take in its tail.", "The rest of the states lies in shells that aren't named, such as most elements' outer s, or in no orbital, as between the atoms. Most metals' empty p shells aren't projected on, so their neighbours' counts and shares take in part of that weight.", "The d shell of Pu is wide enough to take in part of the neighbours' states, so its weight in the filled states and at the Fermi level can be too high.", "These states are calculated without spin–orbit coupling, which would split Pb 6p.", "The remaining notes are on the crystal's structure and ground state.", "A partly filled 5f shell has several states in r²SCAN, and a calculation can end in one that is up to 0.1 eV per atom above the lowest, with another gap and another ranking of the magnetic orders. In our tests, r²SCAN's volumes for metals with moments on plutonium ran from 6% too small to 10% too large.", "The ground state's moments on plutonium are the spins alone, without the orbital moments that spin–orbit coupling brings. The real moments on plutonium, and their order, may be quite different, and in many such metals they vanish.", "DFT can miss strong correlation in the 5f bands of plutonium, so the real states at the Fermi level may be quite different.", "r²SCAN can give a metal moments that are too large, or that the real one lacks, and can choose the wrong order."], "caution": "The crystal's structure or ground state is in some doubt; see the notes after the results.", "structure": {"cell": {"a": 4.879}, "sites": [["Pu", "3c", 0, 0.5, 0.5], ["Pb", "1a", 0, 0, 0], ["H", "1b", 0.5, 0.5, 0.5]], "relaxed_in": "r²SCAN", "starting_structure": "a calculated one from the Alexandria database"}, "values": {"filled_shells": {"Pu 6d": {"electrons_per_atom": 2.1, "centre_eV": -2.5, "lower_mark_eV": -7.2, "upper_mark_eV": -0.9}, "Pu 5f": {"electrons_per_atom": 5.5, "centre_eV": -1.16, "lower_mark_eV": -1.8, "upper_mark_eV": -0.5}, "Pb 6s": {"electrons_per_atom": 1.2, "centre_eV": -8.81, "lower_mark_eV": -9.2, "upper_mark_eV": -7.6}, "Pb 6p": {"electrons_per_atom": 2.5, "centre_eV": -2.11, "lower_mark_eV": -3.4, "upper_mark_eV": -1.1}, "H 1s": {"electrons_per_atom": 0.9, "centre_eV": -5.56, "lower_mark_eV": -6.8, "upper_mark_eV": -3.4}}, "states_at_the_fermi_level_per_eV_per_atom": 2.42, "mean_states_per_eV_per_atom_in_ranges_from_the_fermi_level": {"−1.5 to 0 eV": 2.01, "−0.3 to 0 eV": 0.69, "0 to 0.3 eV": 1.39, "0 to 1.5 eV": 1.29}, "shares_at_the_fermi_level_percent": {"Pu 5f": 93, "Pu 6d": 5, "Pb 6p": 1, "the rest": 1}, "states_at_the_fermi_level_per_eV_per_atom_of_its_element": {"Pu 6d": 0.22, "Pu 5f": 3.74, "Pb 6s": 0.01, "Pb 6p": 0.11, "H 1s": 0.002}}, "ground_state": {"method": "r²SCAN", "program": "our DFT code", "energy_above_hull_meV_per_atom": 0, "magnetic_order": "ferromagnetic"}, "notes_on_the_results": {"notes": ["Within 1.5 eV of the Fermi level the density of states, per eV and atom and averaged over about 0.1 eV, is highest (3.63) at −1.10 eV. It stays above half of that from −1.83 to −0.68 eV, which reaches beyond those 1.5 eV. Within 1.5 eV of the Fermi level it is lowest (0.049) at −0.25 eV.", "The remaining notes are on the crystal's structure and ground state.", "Spin–orbit coupling takes the ground state's density of states at the Fermi level from 2.42 to 1.05 per eV per atom. So large a change may come from a sharp peak, and is then unreliable."]}, "run_times": {"this_property": ["Our DFT code, r²SCAN single point with density of states (5 atoms, 7×7×7 k-mesh, 14×14×14 k-mesh for the density of states, spin-polarised): 58 s on 4 vCPUs (Intel Xeon)."]}}